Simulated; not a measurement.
{"formula": "Sr3AsP", "space_group": "C2/c", "property": "refractive index and optical absorption", "method": {"name": "r²SCAN+rVV10 by independent particles, moved to HSE06's gap, without excitons, local fields, phonons or spin–orbit coupling", "program": "dft", "known_error": "In our tests on 54 crystals with direct gaps over 1.2 eV, it missed the refractive index measured below the gap by 3% on average, while Abbe numbers were about a quarter too high, and absorption near the edge was often only half the measured."}, "notes": ["The onsets share the error of HSE06's gap. In our tests on 150 semiconductors to which it gave 1 to 4 eV, HSE06 missed the measured gap by 0.3 eV on average, and was up to about 1 eV too narrow in ionic ones.", "The remaining notes are on the crystal's structure and ground state.", "The gap in r²SCAN+rVV10 is typically 20 to 30% too narrow, by our tests."], "caution": "Some of these results are doubtful; see the notes after them.", "structure": {"cell": {"a": 15.73, "b": 11.02, "c": 7.953, "beta": 95.75}, "sites": [["Sr", "8f", 0.0847, 0.1326, 0.1087], ["Sr", "8f", 0.1183, 0.4644, 0.9579], ["Sr", "8f", 0.179, 0.1613, 0.6311], ["As", "4e", 0, 0.3564, 0.25], ["As", "4e", 0, 0.8964, 0.25], ["P", "8f", 0.2453, 0.4115, 0.7048]], "relaxed_in": "r²SCAN+rVV10", "starting_structure": "a calculated one from the Alexandria database"}, "values": {"refractive_index_at_long_wavelengths": 2.61, "electronic_permittivity": 6.81, "refractive_index_at_589_nm": 3.21, "refractive_index_at_589_nm_by_polarisation": {"at 45° from a": 3.07, "at 39° from c": 3.23, "along b": 3.32}, "birefringence_at_long_wavelengths": 0.054, "birefringence_at_589_nm": 0.251, "abbe_number": null, "onset_of_direct_absorption_at_1_per_μm_eV": 1.74, "onset_above_band_gap_eV": 0.26, "onset_of_direct_absorption_at_10_per_μm_eV": 2.35, "direct_absorption_at_589_nm_per_μm": 3.5, "efficiency_of_an_ideal_solar_cell_0.5_μm_thick_by_direct_absorption_percent": 24.8}, "ground_state": {"method": "r²SCAN+rVV10", "program": "dft", "energy_above_hull_meV_per_atom": 100, "magnetic_order": "none"}, "notes_on_the_results": {"notes": ["Every transition is moved up by 0.26 eV, which makes the least direct gap 1.48 eV, as in HSE06. That is also its band gap.", "The transition across r²SCAN+rVV10's least direct gap, at Γ, is weak: its Kane energy 2|p|²/m is 0.72 eV, as a mean over polarisations. The first transition at that point whose mean Kane energy is 1 eV or more lies 0.72 eV higher.", "Some polarisation reaches 1 per μm at 1.53 eV, and at 1.84 eV all of them do, a spread of 0.31 eV. The first polarisation lies at 31° from a and the last along b, 90° apart.", "Up to 8 eV, the mean ε₂, smoothed by 0.1 eV, has a peak of 9.7 at 3.3 eV.", "Light of 589 nm lies above the direct gap, so the index there is the real part of a complex one, which we haven't tested and which can change fast with the wavelength. The mean index rises by 0.3782 from 656 to 486 nm, for an Abbe number of 5.9, which doesn't count, since the crystal absorbs at or near those wavelengths.", "Sunlight (AM1.5G) offers 29.7 mA/cm² above the band gap of 1.48 eV, of which a film 500 nm thick on a mirror, with no reflection at its front, absorbs 22.9. With only the radiative loss of a perfect absorber with that gap, a film's efficiency would be 24.8%.", "The remaining notes are on the crystal's structure and ground state.", "Another structure of this formula, one from Alexandria in space group P2_1/c, lies 70 meV per atom below the crystal."]}, "run_times": {"this_property": ["HSE06 single point with band energies (20 atoms, 18 k-points, bands at 4 k-points): 31 s on 32 vCPUs (Intel Xeon).", "r²SCAN+rVV10 single point with independent-particle optics (20 atoms, 24 k-points, 12-point k-mesh for the optics, 277 bands, k·p interpolation between the k-points): 2.3 min on 4 vCPUs (Intel Xeon).", "r²SCAN+rVV10 single point with independent-particle optics (20 atoms, 24 k-points, 1 k-point for the optics, 94 empty bands): 27 s on 16 vCPUs (Intel Xeon).", "Together these used 33 vCPU-minutes."]}}